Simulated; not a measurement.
{"formula": "CaSiO3", "space_group": "C2/m", "property": "Bader charges", "method": {"name": "r²SCAN, with Bader's analysis of the density", "program": "our DFT code", "known_error": "In our tests on over 100 crystals, our DFT code's and VASP's mean charges of an element differed by 0.01 e in the median, and by about 0.3 e at most, in perchlorates, where our DFT code's match a calculation with all the electrons."}, "notes": ["Sites are numbered by element in the order of the structure's list, and are given only where an element's atoms differ by 0.05 e or more.", "A Bader charge is not an oxidation state: in a salt it's usually smaller, and in an alloy it also counts how the atoms share the space.", "Our own script averages the atoms' charges, and gives any maximum of the density on a bond between two like atoms of a non-metal or metalloid to those atoms.", "The remaining notes are on the crystal's structure and ground state.", "The gap in r²SCAN is typically 20 to 30% too narrow, by our tests."], "caution": "The crystal's structure or ground state is in some doubt; see the notes after the results.", "values": {"mean_charges_e": {"Ca": 1.64, "Si": 3.31, "O": -1.65}, "charges_of_unlike_sites_e": {"O1": -1.62, "O2": -1.7, "O3": -1.63, "O4": -1.62, "O5": -1.62, "O6": -1.7}, "mean_basin_volumes_Å3": {"Ca": 12.0, "Si": 2.8, "O": 15.3}}, "structure": {"cell": {"a": 10.555, "b": 8.071, "c": 8.883, "beta": 106.05}, "sites": [["Ca", "4g", 0, 0.2379, 0], ["Ca", "4i", 0.1684, 0, 0.3292], ["Ca", "4i", 0.4639, 0, 0.6546], ["Si", "4i", 0.2645, 0, 0.9749], ["Si", "8j", 0.1289, 0.181, 0.6888], ["O", "4i", 0.1447, 0, 0.0526], ["O", "4i", 0.1379, 0, 0.5984], ["O", "4i", 0.4105, 0, 0.0892], ["O", "8j", 0.0062, 0.1985, 0.2626], ["O", "8j", 0.1466, 0.3355, 0.5854], ["O", "8j", 0.2456, 0.3398, 0.1488]], "relaxed_in": "r²SCAN", "starting_structure": "a calculated one from the Open Quantum Materials Database"}, "ground_state": {"method": "r²SCAN", "program": "our DFT code", "energy_above_hull_meV_per_atom": 32, "magnetic_order": "none"}, "notes_on_the_results": {"notes": ["The remaining notes are on the crystal's structure and ground state.", "The crystal lies 32 meV per atom above another structure of this formula, a measured one (COD 9005777) in space group P-1."]}, "run_times": {"this_property": ["Our DFT code, r²SCAN single point with Bader charges (30 atoms, 147 k-points): 21 s on 16 vCPUs (Intel Xeon)."]}}